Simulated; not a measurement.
{"formula": "Ba3In2WO9", "space_group": "Immm", "property": "spin–orbit splittings at the band edges", "method": {"name": "r²SCAN with spin–orbit coupling", "program": "dft", "known_error": "In our tests on 11 semiconductors with no atom heavier than tellurium, r²SCAN's split-off energies were typically 5% under the measured ones (in Carrier and Wei, arXiv:cond-mat/0403409), while its gaps are usually too narrow, and its spin splittings have had only one test against measurement (Sakano et al., arXiv:1205.3005)."}, "notes": ["The bands, and so the gap, were made self-consistent with spin–orbit coupling, with no atom moved.", "The crystal has an inversion, which with time reversal keeps every level twofold, so no band's spins are split.", "Coordinates of k are in the reciprocal axes of the conventional cell.", "The remaining notes are on the crystal's structure and ground state.", "The gap in r²SCAN is typically 20 to 30% too narrow, by our tests."], "caution": "The crystal's structure or ground state is in some doubt; see the notes after the results.", "structure": {"cell": {"a": 5.891, "b": 8.334, "c": 17.685}, "sites": [["Ba", "4g", 0, 0.234, 0], ["Ba", "8l", 0, 0.2586, 0.3383], ["In", "2b", 0, 0.5, 0.5], ["In", "2c", 0.5, 0.5, 0], ["In", "4i", 0, 0, 0.1701], ["W", "4j", 0.5, 0, 0.3332], ["O", "4h", 0, 0.2424, 0.5], ["O", "8l", 0, 0.2694, 0.1714], ["O", "8m", 0.2495, 0, 0.0872], ["O", "8m", 0.2636, 0, 0.2563], ["O", "8m", 0.2713, 0, 0.4095]], "relaxed_in": "r²SCAN", "starting_structure": "a calculated one from the Materials Project"}, "values": {"r²SCAN_gap_without_the_coupling_eV": 2.85, "r²SCAN_gap_with_the_coupling_eV": 2.8, "valence_top_at": "Γ", "conduction_bottom_at": "near k = (0, 0.14, 0.97)", "valence_spin_splitting_meV": 0, "valence_spin_splitting_coefficient_α_eV_Å": 0, "conduction_spin_splitting_meV": 0, "conduction_spin_splitting_coefficient_α_eV_Å": 0}, "ground_state": {"method": "r²SCAN", "program": "dft", "energy_above_hull_meV_per_atom": 0, "magnetic_order": "none"}, "notes_on_the_results": {"notes": ["Without the coupling, neither edge is a threefold level that lies clear of the other bands, so no split-off energy is given.", "The remaining notes are on the crystal's structure and ground state.", "Learned potentials relaxed some other structures of this formula and put them higher, and DFT didn't calculate them, so one may still be lower."]}, "run_times": {"this_property": ["r²SCAN+SOC single point with band energies (30 atoms, 24 k-points, with a search for the band edges over many further k-points): 2.0 min on 16 vCPUs (Intel Xeon)."]}}